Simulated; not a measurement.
{"formula": "CaSiN2", "space_group": "P2_1/c", "property": "band gap", "method": {"name": "HSE06, without phonons or spin–orbit coupling, but for the values that name the coupling", "program": "dft", "known_error": "In our tests on crystals other than halides to which it gave 4 to 6 eV, HSE06 missed 14 measured band gaps by 0.4 eV on average, nearly always too narrow, and 28 edges of absorption by as much, either way."}, "notes": ["HSE06's band edges were sought on its k-mesh, at points where the ground state's bands lie at or near their edges, and where its own levels pointed to a narrower gap. So a place that symmetry doesn't fix is usually taken from those bands, and is only rough.", "Coordinates of k are in the reciprocal axes of the conventional cell."], "values": {"band_gap_eV": 5.07, "gap_type": "indirect", "valence_top_at": "near k = (0.01, 0.44, −0.01)", "conduction_bottom_at": "Γ", "least_direct_gap_eV": 5.33, "least_direct_gap_at": "Γ", "band_gap_with_spin_orbit_eV": 5.07}, "measured": ["Measured on CaSiN2 (orthorhombic, Pbca): optical gap 4.16 eV (powder, diffuse reflection spectrum).", "Measured on CaSiN2 (orthorhombic, Pbca): optical gap 4.16 eV (approximate value, diffuse reflection spectrum).", "Measured on CaSiN2 (Pbca): optical gap 4.5 eV (at an unstated temperature, by diffuse reflectance)."], "structure": {"cell": {"a": 5.621, "b": 7.232, "c": 5.327, "beta": 111.81}, "sites": [["Ca", "4e", 0.1575, 0.092, 0.3224], ["Si", "4e", 0.3984, 0.6414, 0.4043], ["N", "4e", 0.2745, 0.0804, 0.9309], ["N", "4e", 0.3044, 0.6856, 0.0649]], "relaxed_in": "r²SCAN", "starting_structure": "a calculated one from the Alexandria database"}, "ground_state": {"method": "r²SCAN", "program": "dft", "energy_above_hull_meV_per_atom": 25, "band_gap_eV": 4.23, "magnetic_order": "none"}, "notes_on_the_results": {"notes": ["Spin–orbit coupling doesn't change the gap in r²SCAN on this structure, and so is taken not to change HSE06's.", "The remaining notes are on the crystal's structure and ground state.", "The crystal lies 25 meV per atom above another structure of this formula, one from our own calculations in space group P2_12_12_1.", "Another structure of this formula, a measured one (COD 4311197) in space group Pbca, lies 10 meV per atom below the crystal."]}, "run_times": {"this_property": ["HSE06 single point with band energies (16 atoms, 24 k-points, bands at 9 k-points): 13 s on 16 vCPUs (AMD EPYC).", "r²SCAN+SOC single point with band energies (16 atoms, 48 k-points, with a search for the band edges over many further k-points): 13 s on 16 vCPUs (AMD EPYC).", "Together these used 6.9 vCPU-minutes.", "Of these, the runs added for a study of the band edges with spin–orbit coupling (methods run: r²SCAN+SOC) used 3.5 vCPU-minutes.", "A calculation may also rest on runs that weren't added for it."]}}